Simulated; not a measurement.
{"formula": "MgHgSe2", "space_group": "P-4m2", "property": "point defect", "of": {"defect": "interstitial Hg"}, "method": {"name": "r²SCAN+rVV10 supercell at one k-point, searched from several starting structures in PBEsol, corrected for its size, and set against HSE06's band edges", "program": "VASP 6.6.1, with our DFT code for the band edges and the permittivity, and pydefect 0.10.1 for the correction"}, "notes": ["Charges from +2 to 0 were calculated, in a supercell of 48 atoms whose images lie 11.3 Å apart. There, at one mean-value k-point, away from Γ, VASP relaxed six defect structures with PBEsol, and then, with r²SCAN+rVV10, the best at each charge that the defect held. A relaxation stops, often at its first step in the second functional, once it is predicted to gain under 4 meV more in the first or 8 meV in the second, and that gain is counted. One that runs out of steps may have up to 50 meV left. The size correction (after Kumagai and Oba) uses a static permittivity of 10.6 to 14.7 by axis.", "Only its likeliest places were calculated, so a lower one may have been missed. Only the nearest neighbours are listed, so longer bonds may be left out.", "The remaining notes are on the crystal's structure and ground state.", "Without spin–orbit coupling, a narrow gap in r²SCAN+rVV10 of a compound of Sb, Te, Hg or Tl can be too wide as well as too narrow."], "caution": "Some of these results are doubtful; see the notes after them.", "values": {"host_band_gap_eV": 1.51, "stable_charges": [2, 1, 0], "further_charges_may_be_stable": true, "transition_levels": [{"charges": "+2/+1", "above_valence_band_eV": 1.47, "below_conduction_band_eV": 0.04, "kind": "shallow donor"}, {"charges": "+1/0", "above_valence_band_eV": 1.48, "below_conduction_band_eV": 0.03}], "formation_energy_with_fermi_level_at_valence_band_top_eV": {"+2": -0.64, "+1": 0.83, "0": 2.31}, "formation_energy_with_fermi_level_in_mid_gap_eV": 0.88, "growth_for_these_energies": {"favours_the_defect": "most", "chemical_potentials_from_elements_at_0_K_eV": {"Hg": 0.0}, "in_equilibrium_with": ["the phases into which the crystal would decompose, in its place", "elemental Hg"]}, "opposite_growth": {"chemical_potentials_from_elements_at_0_K_eV": {"Hg": -0.44}, "in_equilibrium_with": ["the phases into which the crystal would decompose, in its place", "solid HgSe from the Materials Project", "solid MgSe from the Materials Project", "solid MgSe₂ from the Materials Project"], "adds_to_formation_energy_eV": 0.44}}, "structure": {"cell": {"a": 4.298, "c": 5.941}, "sites": [["Mg", "1a", 0, 0, 0], ["Hg", "1c", 0.5, 0.5, 0.5], ["Se", "2g", 0, 0.5, 0.2355]], "relaxed_in": "r²SCAN+rVV10", "starting_structure": "a guess, made by putting other elements into a structure that a learned potential had relaxed, and scaling its cell"}, "ground_state": {"method": "r²SCAN+rVV10", "program": "our DFT code", "energy_above_hull_meV_per_atom": 37, "magnetic_order": "none"}, "notes_on_the_results": {"notes": ["Aligned by the mean electrostatic potential, HSE06's valence-band top lies 0.28 eV below r²SCAN+rVV10's, and its conduction-band bottom 0.21 eV above r²SCAN+rVV10's, whose gap is 1.02 eV with the supercell's settings. These values leave out spin–orbit coupling, which narrows the ground state's gap by 0.10 eV. Unless it is said below, a deep level stays put while those edges move, so its depth changes by that edge's shift.", "The level (+2/+1) is shallow: no deeper state of its electron was found by a search that began in PBEsol, and a hydrogen-like model with a calculated band mass of 0.13 free-electron masses binds it by roughly 0.041 eV.", "At a charge of +2, it has 4 Se at 2.69 Å, 4 Mg at 3.10 Å and 2 Hg at 3.19 to 3.23 Å. At a charge of 0, it has 4 Se at 2.86 to 2.91 Å, 4 Mg at 2.95 to 2.98 Å and 2 Hg at 3.07 Å.", "These energies put the crystal 37 meV per atom above its competing phases of other formulas, so it is taken as level with them, which narrows the chemical potentials' range or fixes them.", "No run was made at a negative charge, since the search stops where PBEsol shows no level of the defect's own for more electrons, so such a state isn't ruled out.", "With the Fermi level less than 0.32 eV above the valence-band top its energy is below zero, so it would form until it had pushed the Fermi level back.", "Another form of this crystal is 2 meV per atom lower, so this one may be unstable to a distortion that this supercell can't hold."], "on_the_method": {"known_error": "This sort of defect wasn't checked systematically, but donors' levels deeper than 0.1 eV were 0.4 eV from measured ones on average, and anion vacancies' 0.6 eV; formation energies were 0.5 eV off for Schottky and Frenkel pairs, nearly all in halides, and a like calculation of neutral oxygen vacancies was 0.8 eV off."}}, "run_times": {"this_property": ["Our DFT code, r²SCAN single point, 2 runs (4 atoms): 6 s (96 k-points) and 11 s (360 k-points) on 4 vCPUs (AMD EPYC).", "Our DFT code, r²SCAN single point with band energies, 2 runs (4 atoms, 96 k-points): 6 s (bands at 3 k-points) and 12 s (bands at 78 k-points) on 4 vCPUs (AMD EPYC).", "Our DFT code, HSE06 single point with band energies (4 atoms, 245 k-points, bands at 3 k-points): 43 s on 16 vCPUs (AMD EPYC).", "Our DFT code, r²SCAN single point with band energies (4 atoms, 245 k-points, bands at 4 k-points): 6 s on 4 vCPUs (AMD EPYC).", "Our DFT code, r²SCAN DFPT Γ-point phonons, permittivity and Born charges with their ground state (4 atoms, 192 k-points, 800-point k-mesh for the density and further k-points of its own for the field's response): 79 s on 4 vCPUs (AMD EPYC).", "Our DFT code, r²SCAN DFPT Γ-point phonons with their ground state (4 atoms, 768 k-points): 23 s on 16 vCPUs (AMD EPYC).", "pydefect, finite-size charge corrections, 7 runs: 2 to 3 s each on 4 vCPUs (AMD EPYC), summing to 15 s.", "Its runs, timed or not, include those on the perfect crystal, and any on an element, but not those behind its hull of competing phases."]}}